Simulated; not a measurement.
{"formula": "Ba3Fe(BO3)3", "space_group": "R-3", "property": "magnetic ground state among collinear orders", "method": {"name": "r²SCAN+U (U = 2.5 eV on Fe)", "program": "dft", "known_error": "On oxides and halides with a U in our tests, it told rightly whether a magnet has a net moment or is an antiferromagnet in 158 of 184, missed measured ordered moments by 0.3 μB on average, and gave an order to 10 of 11 that really have none. Its competing phases and elements may have used one too. Put on one zero, their energies agreed within 0.13 meV per atom in nine of ten, but about one magnetic run in fifty ended in another state."}, "notes": ["The moments are spins alone, and a site's is that within a sphere whose radius is about 0.4 of its atom's shortest bond.", "A label such as Fe1 counts that element's sites, in the structure's order.", "In our tests on oxides, the gap in r²SCAN with a U missed measured ones by 0.5 eV on average, and was about as often too wide as too narrow."], "caution": "Some of these results are doubtful; see the notes after them.", "values": {"magnetic_order": "ferrimagnetic", "kind_of_order_is_decided_in_this_method": true, "net_moment_μB_per_formula_unit": 0.0, "site_moments_μB": {"Fe1": 4.1, "Fe2": -4.05, "O2": 0.06, "O3": -0.07}, "list_of_orders": [{"order": "spins opposed in all of the Fe1–Fe2 pairs at 4.61 Å and 1/3 at 7.46 Å", "energy_meV_per_magnetic_atom": -8.7}, {"order": "the ground state's order (spins opposed in all of the Fe1–Fe2 pairs at 4.61 Å and all at 7.46 Å)", "energy_meV_per_magnetic_atom": -8.7}, {"order": "spins opposed in half of the Fe1–Fe2 pairs at 4.61 Å and half at 7.46 Å", "energy_meV_per_magnetic_atom": -4.4}, {"order": "spins opposed in none of the Fe1–Fe2 pairs at 4.61 Å and 2/3 at 7.46 Å", "energy_meV_per_magnetic_atom": 0.0}, {"order": "parallel spins", "energy_meV_per_magnetic_atom": 0}]}, "structure": {"cell": {"a": 12.65, "c": 9.223}, "sites": [["Ba", "18f", 0.0389, 0.4717, 0.3036], ["Fe", "3a", 0, 0, 0], ["Fe", "3b", 0, 0, 0.5], ["B", "18f", 0.0535, 0.1794, 0.2331], ["O", "18f", 0.0134, 0.2572, 0.1898], ["O", "18f", 0.0288, 0.8869, 0.1372], ["O", "18f", 0.0477, 0.1515, 0.3797]], "relaxed_in": "r²SCAN+U (U = 2.5 eV on Fe)", "starting_structure": "a guess, made by putting other elements into another crystal's structure, and relaxing or resizing it with learned potentials"}, "ground_state": {"method": "r²SCAN+U", "program": "dft", "energy_above_hull_meV_per_atom": 0}, "notes_on_the_results": {"notes": ["By their coarse meshes of k-points, the list's energies can be several meV off.", "Its opposed Fe moments are equal, as in an antiferromagnet, and it counts as ferrimagnetic only because no symmetry relates their sites. Spins are opposed in all of the Fe1–Fe2 pairs at 4.61 Å.", "This is the lowest state found from six collinear starts. The list's distances and energies, per Fe, are from rougher runs with fewer k-points, on the structure relaxed from parallel spins. With the full k-points, and relaxed only where that promised a gain, this state lies 8.7 meV per Fe below parallel spins. Relaxing this order promised next to no gain, so its structure is the one to which the parallel start relaxed. The list leaves out the state without moments, which lies at +2937."]}}